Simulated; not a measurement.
{"formula": "LiB3O5", "space_group": "Pna2_1", "property": "piezoelectric response", "method": {"name": "r²SCAN, from the Berry phases and stresses of strained cells, the Born charges and the vibrations at Γ, at 0 K", "program": "dft", "known_error": "In our tests of r²SCAN on three crystals like wurtzite, d₃₃ was 2 to 20% from the measured one, and a soft crystal's coefficients, or those whose electrons' and atoms' parts largely cancel, can be much further off."}, "notes": ["The coefficients are the independent ones of one domain, in Voigt's notation, with x along a and y in the plane of a and b. e is for a held strain, and d for a free crystal. Both change sign in the inverted crystal.", "The remaining notes are on the crystal's structure and ground state.", "The gap in r²SCAN is typically 20 to 30% too narrow, by our tests."], "values": {"largest_longitudinal_e_C_per_m2": 0.44, "largest_longitudinal_d_pC_per_N": 3.6, "largest_shear_d_pC_per_N": 7.8, "size_of_hydrostatic_d_pC_per_N": 1.9, "largest_longitudinal_g_mV_m_per_N": 63.6, "largest_thickness_coupling_k2_percent": 2.0, "largest_shear_thickness_coupling_k2_percent": 4.7, "largest_clamped_film_e31f_C_per_m2": 0.7, "largest_harvesting_figure_GPa": 9.0, "e_C_per_m2": {"e15": 0.24, "e24": 0.02, "e31": 0.43, "e32": -0.51, "e33": 0.32}, "d_pC_per_N": {"d15": 2.8, "d24": 0.3, "d31": 3.1, "d32": -4.7, "d33": 3.6}, "elastic_constants_GPa": {"C11": 114, "C12": 41.8, "C13": 75.8, "C22": 192, "C23": 74.3, "C33": 122, "C44": 74.0, "C55": 87.6, "C66": 42.3}}, "structure": {"cell": {"a": 8.383, "b": 7.346, "c": 5.188}, "sites": [["Li", "4a", 0.0826, 0.0685, 0], ["B", "4a", 0.0093, 0.6647, 0.1368], ["B", "4a", 0.1575, 0.7486, 0.7591], ["B", "4a", 0.195, 0.4422, 0.9407], ["O", "4a", 0.0589, 0.7986, 0.963], ["O", "4a", 0.0854, 0.5033, 0.1412], ["O", "4a", 0.1164, 0.2941, 0.7934], ["O", "4a", 0.1601, 0.8733, 0.5637], ["O", "4a", 0.2405, 0.5901, 0.7596]], "relaxed_in": "r²SCAN", "starting_structure": "a measured one from the Crystallography Open Database"}, "ground_state": {"method": "r²SCAN", "program": "dft", "energy_above_hull_meV_per_atom": 0, "magnetic_order": "none"}, "notes_on_the_results": {"notes": ["The longitudinal e is largest in size along (x, y, z) = (0.70, 0.00, 0.71), at +0.44 C/m². Of that, −0.27 comes from the electrons with the atoms held, and +0.71 from the atoms' shifts.", "A plate's most nearly longitudinal thickness vibration has a coupling k² of up to 2.0%, with the plate's normal along (x, y, z) = (0.69, 0.00, 0.72). Along it, the static permittivity with the cell held is 5.8, and the stiffness against stretching is 185 GPa. A shear thickness vibration's k² is up to 4.7%, with the normal along (x, y, z) = (0.00, 0.58, 0.81). Its motion is along (x, y, z) = (0.00, −0.69, 0.73), with an e of 0.32 C/m² in size and a stiffness at zero field of 39.4 GPa. The static permittivity along that normal is 5.8.", "In a film that its substrate holds in the plane, the transverse coefficient e₃₁,f, which is the charge on its faces for a stretch in the plane, is up to 0.70 C/m² in size, with the film's normal along c. With that normal, e₃₁,f is −0.70 C/m² for a stretch along (x, y, z) = (0.00, 1.00, 0.00), against +0.23 for one across that. Of the −0.70, +0.29 comes from the electrons with the atoms held, and −0.99 from the atoms' shifts. The harvesting figure e₃₁,f²/ε is up to 9.0 GPa, with the normal along c, where the film's relative permittivity is 6.3.", "In size, the largest longitudinal d is 3.6 pC/N, along (x, y, z) = (0.38, 0.00, 0.92). The largest voltage coefficient g of a plate with electrodes on its faces, which is d over the free crystal's permittivity, both along its normal, is 63.6 mV m/N, along (x, y, z) = (0.56, 0.00, 0.83). The largest shear coefficient of any cut is 7.8 pC/N in size, with the field along c, and the shear in the plane normal to the field. The hydrostatic coefficient, which is the polarisation that an equal pressure on all sides gives, is 1.9 pC/N in size. For a field along the polar axis, in whichever sense gives the larger result, the least of the three principal strain coefficients is −3.6 pC/N."]}, "run_times": {"this_property": ["r²SCAN DFPT Γ-point phonons, permittivity and Born charges with their ground state (36 atoms, 45 k-points, further k-points of its own for the field's response): 68 s on 16 vCPUs (AMD EPYC).", "r²SCAN single point with Berry-phase polarisation (36 atoms, 60 k-points): 34 s on 4 vCPUs (Intel Xeon).", "r²SCAN single point with Berry-phase polarisation, 6 runs (36 atoms, 60 k-points): 8 to 20 s each on 16 vCPUs, summing to 83 s.", "Together these used 43 vCPU-minutes."]}}